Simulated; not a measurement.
{"formula": "Li2Au5Cd", "space_group": "I4/mmm", "property": "electric field gradients and quadrupole couplings", "method": {"name": "r²SCAN", "program": "dft", "known_error": "These runs use's own PAW data, which differ from the ground state's."}, "notes": ["The gradients are for atoms at rest. Vzz is the tensor's principal value of largest size. A coupling is the size of eQVzz/h, for the isotope's tabulated quadrupole moment Q (Stone, IAEA, INDC(NDS)-0833, 2021). A site's number counts its element's sites in the structure's order.", "Spin–orbit coupling is left out, which can move the gradients at and beside Au. In our tests it moved some heavy elements' by next to nothing, and Bi's in Bi₂Se₃ by over half."], "caution": "Some of these results are doubtful; see the notes after them.", "values": {"sites": {"Li": {"Vzz_1e21_V_per_m2": 0.06, "asymmetry": 0.26, "isotope": "7Li", "quadrupole_coupling_size_MHz": 0.058, "highest_NQR_line_MHz": 0.029}, "Au1": {"Vzz_1e21_V_per_m2": -10.2, "asymmetry": 0.0, "Vzz_axis": "along c", "isotope": "197Au", "quadrupole_coupling_size_MHz": 134, "highest_NQR_line_MHz": 67.2}, "Au2": {"Vzz_1e21_V_per_m2": 10.5, "asymmetry": 0.96, "Vzz_axis": "at 26° to its shortest bond (to Cd)", "isotope": "197Au", "quadrupole_coupling_size_MHz": 139, "highest_NQR_line_MHz": 79.4}, "Cd": {"Vzz_1e21_V_per_m2": -4.75, "asymmetry": 0.0}}}, "structure": {"cell": {"a": 5.756, "c": 8.073}, "sites": [["Li", "4c", 0, 0.5, 0], ["Au", "2a", 0, 0, 0], ["Au", "8f", 0.25, 0.25, 0.25], ["Cd", "2b", 0, 0, 0.5]], "relaxed_in": "r²SCAN", "starting_structure": "a calculated one from the Alexandria database"}, "ground_state": {"method": "r²SCAN", "program": "dft", "energy_above_hull_meV_per_atom": 16, "magnetic_order": "none"}, "notes_on_the_results": {"notes": ["By Löwdin's projections in the DFT code, Au1's d orbitals hold 9.78 electrons, and dxy + dx²−y² − (dxz + dyz)/2 − dz² is +0.03, with z along the axis of Vzz; Au2's d orbitals hold 9.79 electrons, and dxy + dx²−y² − (dxz + dyz)/2 − dz² is −0.01, with z along the axis of Vzz. These counts move charge from anions to cations, so they compare only between sites with like neighbours, and to about 0.03 electron. A positive imbalance makes Vzz more positive, but uneven p orbitals, which aren't counted, often outweigh it.", "The gradient at Au1 and Au2 is less sure than the known error says. Those of linear gold(I) were 11 to 38% too small, and those of square-planar gold(III) up to 1.9 mm/s off, most of all where the measured one is near zero.", "At Li and Cd, a coarser mesh of k-points may change the gradient by up to a quarter, or by 0.04 × 10²¹ V/m² where it is small.", "Where the asymmetry is near 1, Vzz's sign and axis say little."]}, "run_times": {"this_property": ["r²SCAN single point with electric field gradients (8 atoms, 14×14×14 k-mesh): 61 s on 4 vCPUs (Intel Xeon).", "r²SCAN single point with electric field gradients on a coarser k-mesh as a check (8 atoms, 11×11×11 k-mesh): 51 s on 4 vCPUs (Intel Xeon).", "r²SCAN single point (8 atoms, 9×9×9 k-mesh): 12 s on 4 vCPUs (AMD EPYC).", "Together these used 8.3 vCPU-minutes."]}}